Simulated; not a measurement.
{"formula": "SrMgB12", "space_group": "P4/mmm", "property": "effective masses", "method": {"name": "r²SCAN without spin–orbit coupling or phonons, as the bare bands' conductivity masses, averaged over each edge's carriers at 300 K", "program": "The DFT code and BoltzTraP2 26.3.1"}, "notes": ["A carrier's mass is the harmonic mean over directions.", "The distance to the next band is the least at one k-point, among the states within 0.1 eV of the edge."], "caution": "Some of these results are doubtful; see the notes after them.", "values": {"electron_mass_mₑ": 0.29, "electron_masses_by_direction_mₑ": {"in the ab plane": 0.26, "along c": 0.35}, "electron_density_of_states_mass_mₑ": 0.45, "effective_density_of_conduction_states_at_300_K_per_cm3": 7.6e+18, "conduction_bottom_at": "Γ", "distance_to_the_next_conduction_band_eV": 1.47, "hole_mass_mₑ": 0.32, "hole_masses_by_direction_mₑ": {"in the ab plane": 0.32, "along c": 0.31}, "hole_density_of_states_mass_mₑ": 1.1, "effective_density_of_valence_states_at_300_K_per_cm3": 2.7e+19, "valence_top_at": "X", "distance_to_the_next_valence_band_eV": 0.11}, "structure": {"cell": {"a": 4.146, "c": 8.28}, "sites": [["Sr", "1a", 0, 0, 0], ["Mg", "1b", 0, 0, 0.5], ["B", "2h", 0.5, 0.5, 0.103], ["B", "2h", 0.5, 0.5, 0.4007], ["B", "8t", 0.2022, 0.5, 0.2537]], "relaxed_in": "r²SCAN", "starting_structure": "a calculated one from the Alexandria database"}, "ground_state": {"method": "r²SCAN", "program": "dft", "energy_above_hull_meV_per_atom": 65, "magnetic_order": "none"}, "notes_on_the_results": {"notes": ["The valence band comes within 0.02 eV of its top at Γ too.", "The gap of these bands, 0.34 eV, is well under HSE06's with spin–orbit coupling, 0.76, so a light band's mass is probably too light.", "The remaining notes are on the crystal's structure and ground state.", "In r²SCAN, a gap as narrow as this crystal's is often half the real one, or less."], "on_the_method": {"known_error": "These bands' gap is far from HSE06's, which our tests don't cover, and a light band's mass can then be off by a factor of two or more."}}, "run_times": {"this_property": ["r²SCAN single point with band energies (14 atoms, 192 k-points, bands at 50 k-points): 10 s on 4 vCPUs (AMD EPYC).", "r²SCAN single point with band energies, 5 runs (14 atoms, 192 k-points): from 5 s (bands at 320 k-points) to 9 s (bands at 122 k-points) on 16 vCPUs, summing to 34 s.", "BoltzTraP2, band interpolation and Boltzmann transport (14 atoms, 5 bands, 645 irreducible k-points): 21 s on 4 vCPUs (AMD EPYC).", "Together these used 11 vCPU-minutes."]}}